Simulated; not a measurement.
{"formula": "Ga4V2O9", "space_group": "P-3c1", "property": "infrared spectrum", "method": {"name": "r²SCAN+U (U = 1 eV on V), from the harmonic vibrations at Γ and the Born charges, with those charges from Berry phases, and with the electronic permittivity in HSE06", "program": "dft", "known_error": "In our tests of r²SCAN on 200 measured infrared and Raman lines of 41 crystals, half of the frequencies were within 1.6% and nine in ten within 7%, soft ones worst, but no intensity was compared with a measurement; none of those tests was on a magnet."}, "notes": ["In our tests HSE06's electronic permittivity was 5% below the measured one in MnO, and 7 to 25% below PBEsol+U's in four oxides.", "By symmetry, the optical modes are 7A1g + 15Eg, seen in Raman spectra alone; 7A2u + 14Eu, seen in infrared spectra alone; and 7A1u + 8A2g, seen in neither.", "Only a few kinds of bond are examined in naming a mode's motion, so it may also stretch others.", "The magnetic order has less symmetry than the atoms, and the modes are averaged over its domains, so any splitting that it causes is left out.", "The lines are at their harmonic, transverse frequencies. Stability away from Γ wasn't calculated. Intensities are areas, averaged over directions and for a mole of the formula as it's written. A relative one has the largest as 100, and is null where symmetry forbids the line. Brackets give the direction of the field that is absorbed. Only the main shares of the kinetic energy are given.", "The remaining notes are on the crystal's structure and ground state.", "In our tests on oxides, the gap in r²SCAN with a U missed measured ones by 0.5 eV on average, and was about as often too wide as too narrow.", "r²SCAN+U can choose the wrong magnetic order, or give one to a crystal that really has none."], "caution": "Some of these results are doubtful; see the notes after them.", "values": {"infrared_active_lines": 21, "strongest_line_cm-1": 472, "its_intensity_km_per_mol": 2878, "total_intensity_km_per_mol": 13450, "highest_polar_longitudinal_frequency_cm-1": 727, "lines": [{"frequency_cm-1": 78, "symmetry": "Eu (⊥ c)", "relative_intensity": 5, "raman_active": false, "kinetic_energy": "Ga 49%, O 35%, V 16%"}, {"frequency_cm-1": 86, "symmetry": "Eg", "relative_intensity": null, "raman_active": true, "kinetic_energy": "Ga 57%, V 23%, O 20%"}, {"frequency_cm-1": 152, "symmetry": "Eu (⊥ c)", "relative_intensity": 9, "raman_active": false, "kinetic_energy": "Ga 77%, O 21%"}, {"frequency_cm-1": 159, "symmetry": "A1u", "relative_intensity": null, "raman_active": false, "kinetic_energy": "Ga 80%, O 20%"}, {"frequency_cm-1": 160, "symmetry": "A2g", "relative_intensity": null, "raman_active": false, "kinetic_energy": "Ga 94%"}, {"frequency_cm-1": 162, "symmetry": "A1g", "relative_intensity": null, "raman_active": true, "kinetic_energy": "Ga 96%"}, {"frequency_cm-1": 166, "symmetry": "Eg", "relative_intensity": null, "raman_active": true, "kinetic_energy": "Ga 42%, O 33%, V 25%"}, {"frequency_cm-1": 182, "symmetry": "A2u (∥ c)", "relative_intensity": 4, "raman_active": false, "kinetic_energy": "Ga 47%, V 45%"}, {"frequency_cm-1": 195, "symmetry": "A2g", "relative_intensity": null, "raman_active": false, "kinetic_energy": "V 56%, Ga 23%, O 21%"}, {"frequency_cm-1": 204, "symmetry": "Eg", "relative_intensity": null, "raman_active": true, "kinetic_energy": "Ga 72%, O 27%"}, {"frequency_cm-1": 207, "symmetry": "Eu (⊥ c)", "relative_intensity": 57, "raman_active": false, "kinetic_energy": "O 53%, Ga 46%", "motion": "stretches Ga–O"}, {"frequency_cm-1": 208, "symmetry": "A2g", "relative_intensity": null, "raman_active": false, "kinetic_energy": "Ga 73%, V 25%"}, {"frequency_cm-1": 232, "symmetry": "A1g", "relative_intensity": null, "raman_active": true, "kinetic_energy": "Ga 89%"}, {"frequency_cm-1": 235, "symmetry": "Eu (⊥ c)", "relative_intensity": 3, "raman_active": false, "kinetic_energy": "Ga 67%, O 22%"}, {"frequency_cm-1": 237, "symmetry": "A1u", "relative_intensity": null, "raman_active": false, "kinetic_energy": "Ga 62%, V 30%"}, {"frequency_cm-1": 248, "symmetry": "Eg", "relative_intensity": null, "raman_active": true, "kinetic_energy": "Ga 75%, V 20%"}, {"frequency_cm-1": 276, "symmetry": "Eu (⊥ c)", "relative_intensity": 38, "raman_active": false, "kinetic_energy": "O 59%, Ga 36%", "motion": "stretches Ga–O"}, {"frequency_cm-1": 286, "symmetry": "Eg", "relative_intensity": null, "raman_active": true, "kinetic_energy": "Ga 34%, O 33%, V 33%"}, {"frequency_cm-1": 288, "symmetry": "A2u (∥ c)", "relative_intensity": 1, "raman_active": false, "kinetic_energy": "Ga 69%, O 19%"}, {"frequency_cm-1": 294, "symmetry": "A2u (∥ c)", "relative_intensity": 89, "raman_active": false, "kinetic_energy": "O 69%, Ga 18%"}, {"frequency_cm-1": 298, "symmetry": "Eg", "relative_intensity": null, "raman_active": true, "kinetic_energy": "O 64%, Ga 32%"}, {"frequency_cm-1": 303, "symmetry": "Eu (⊥ c)", "relative_intensity": 0, "raman_active": false, "kinetic_energy": "V 45%, O 37%, Ga 18%"}, {"frequency_cm-1": 312, "symmetry": "Eg", "relative_intensity": null, "raman_active": true, "kinetic_energy": "O 89%"}, {"frequency_cm-1": 315, "symmetry": "Eg", "relative_intensity": null, "raman_active": true, "kinetic_energy": "O 60%, Ga 20%, V 20%"}, {"frequency_cm-1": 335, "symmetry": "Eu (⊥ c)", "relative_intensity": 5, "raman_active": false, "kinetic_energy": "V 47%, O 35%, Ga 19%"}, {"frequency_cm-1": 356, "symmetry": "Eu (⊥ c)", "relative_intensity": 0, "raman_active": false, "kinetic_energy": "O 74%, V 15%"}, {"frequency_cm-1": 357, "symmetry": "A1g", "relative_intensity": null, "raman_active": true, "kinetic_energy": "V 74%, O 17%"}, {"frequency_cm-1": 365, "symmetry": "A1u", "relative_intensity": null, "raman_active": false, "kinetic_energy": "V 54%, Ga 30%, O 16%"}, {"frequency_cm-1": 367, "symmetry": "Eg", "relative_intensity": null, "raman_active": true, "kinetic_energy": "O 41%, Ga 33%, V 26%"}, {"frequency_cm-1": 387, "symmetry": "Eu (⊥ c)", "relative_intensity": 5, "raman_active": false, "kinetic_energy": "O 78%, V 17%", "motion": "stretches V–O and Ga–O"}, {"frequency_cm-1": 393, "symmetry": "Eg", "relative_intensity": null, "raman_active": true, "kinetic_energy": "O 79%, V 16%"}, {"frequency_cm-1": 398, "symmetry": "Eg", "relative_intensity": null, "raman_active": true, "kinetic_energy": "O 69%, Ga 16%", "motion": "stretches Ga–O"}, {"frequency_cm-1": 411, "symmetry": "Eu (⊥ c)", "relative_intensity": 98, "raman_active": false, "kinetic_energy": "O 84%", "motion": "stretches Ga–O and V–O"}, {"frequency_cm-1": 415, "symmetry": "A1u", "relative_intensity": null, "raman_active": false, "kinetic_energy": "O 77%, Ga 18%"}, {"frequency_cm-1": 427, "symmetry": "A1g", "relative_intensity": null, "raman_active": true, "kinetic_energy": "O 91%"}, {"frequency_cm-1": 435, "symmetry": "A2g", "relative_intensity": null, "raman_active": false, "kinetic_energy": "O 94%"}, {"frequency_cm-1": 461, "symmetry": "A2g", "relative_intensity": null, "raman_active": false, "kinetic_energy": "O 96%"}, {"frequency_cm-1": 462, "symmetry": "A2u (∥ c)", "relative_intensity": 0, "raman_active": false, "kinetic_energy": "O 87%"}, {"frequency_cm-1": 471, "symmetry": "Eg", "relative_intensity": null, "raman_active": true, "kinetic_energy": "O 87%", "motion": "stretches V–O and Ga–O"}, {"frequency_cm-1": 472, "symmetry": "Eu (⊥ c)", "relative_intensity": 100, "raman_active": false, "kinetic_energy": "O 85%", "motion": "stretches Ga–O and V–O"}, {"frequency_cm-1": 525, "symmetry": "A2u (∥ c)", "relative_intensity": 45, "raman_active": false, "kinetic_energy": "O 96%", "motion": "stretches Ga–O and V–O"}, {"frequency_cm-1": 526, "symmetry": "Eu (⊥ c)", "relative_intensity": 0, "raman_active": false, "kinetic_energy": "O 98%", "motion": "stretches Ga–O"}, {"frequency_cm-1": 546, "symmetry": "Eg", "relative_intensity": null, "raman_active": true, "kinetic_energy": "O 98%", "motion": "stretches Ga–O"}, {"frequency_cm-1": 553, "symmetry": "Eu (⊥ c)", "relative_intensity": 5, "raman_active": false, "kinetic_energy": "O 96%", "motion": "stretches Ga–O"}, {"frequency_cm-1": 558, "symmetry": "A1g", "relative_intensity": null, "raman_active": true, "kinetic_energy": "O 97%", "motion": "stretches Ga–O"}, {"frequency_cm-1": 576, "symmetry": "A1u", "relative_intensity": null, "raman_active": false, "kinetic_energy": "O 96%", "motion": "stretches V–O and Ga–O"}, {"frequency_cm-1": 577, "symmetry": "A2g", "relative_intensity": null, "raman_active": false, "kinetic_energy": "O 98%", "motion": "stretches Ga–O"}, {"frequency_cm-1": 601, "symmetry": "A1g", "relative_intensity": null, "raman_active": true, "kinetic_energy": "O 99%", "motion": "stretches Ga–O and V–O"}, {"frequency_cm-1": 603, "symmetry": "A2u (∥ c)", "relative_intensity": 0, "raman_active": false, "kinetic_energy": "O 99%", "motion": "stretches Ga–O"}, {"frequency_cm-1": 609, "symmetry": "Eu (⊥ c)", "relative_intensity": 2, "raman_active": false, "kinetic_energy": "O 97%", "motion": "stretches Ga–O"}, {"frequency_cm-1": 618, "symmetry": "A1u", "relative_intensity": null, "raman_active": false, "kinetic_energy": "O 99%", "motion": "stretches Ga–O"}, {"frequency_cm-1": 626, "symmetry": "Eg", "relative_intensity": null, "raman_active": true, "kinetic_energy": "O 98%", "motion": "stretches Ga–O and V–O"}, {"frequency_cm-1": 647, "symmetry": "Eg", "relative_intensity": null, "raman_active": true, "kinetic_energy": "O 97%", "motion": "stretches Ga–O"}, {"frequency_cm-1": 683, "symmetry": "A2g", "relative_intensity": null, "raman_active": false, "kinetic_energy": "O 96%", "motion": "stretches Ga–O"}, {"frequency_cm-1": 684, "symmetry": "A2u (∥ c)", "relative_intensity": 0, "raman_active": false, "kinetic_energy": "O 95%", "motion": "stretches Ga–O"}, {"frequency_cm-1": 696, "symmetry": "A1u", "relative_intensity": null, "raman_active": false, "kinetic_energy": "O 84%", "motion": "stretches Ga–O"}, {"frequency_cm-1": 705, "symmetry": "A1g", "relative_intensity": null, "raman_active": true, "kinetic_energy": "O 92%", "motion": "stretches Ga–O and V–O"}, {"frequency_cm-1": 706, "symmetry": "A2g", "relative_intensity": null, "raman_active": false, "kinetic_energy": "O 87%", "motion": "stretches Ga–O and V–O"}]}, "structure": {"cell": {"a": 5.019, "c": 13.554}, "sites": [["Ga", "4d", "1/3", "2/3", 0.0218], ["Ga", "4d", "1/3", "2/3", 0.3132], ["V", "4c", 0, 0, 0.146], ["O", "6f", 0.3072, 0, 0.25], ["O", "12g", 0.0292, 0.3674, 0.9174]], "relaxed_in": "r²SCAN+U (U = 1 eV on V)", "starting_structure": "a calculated one from the Alexandria database"}, "ground_state": {"method": "r²SCAN+U", "program": "dft", "energy_above_hull_meV_per_atom": 41, "magnetic_order": "antiferromagnetic"}, "notes_on_the_results": {"notes": ["The second strongest line, at 411 cm⁻¹, is 98% as strong as the strongest, so a small error could make them change places.", "The Born charges, as means over directions and each element's atoms, are 3.43 for Ga, 3.74 for V and −2.36 for O. A line's dipole needn't follow from the mean Born charges, since their principal values run from −3.40 to −1.63 for O."]}, "run_times": {"this_property": ["r²SCAN+U finite-difference Γ-point phonons with their ground state (60 atoms, 36 k-points, spin-polarised): 3.1 h on 16 vCPUs (Intel Xeon).", "r²SCAN+U single point with Berry-phase polarisation, 46 runs (60 atoms, 120 k-points, spin-polarised): 2.9 to 17 min each on 16 vCPUs (Intel Xeon), summing to 7.3 h.", "HSE06 single point (60 atoms, 16 k-points, spin-polarised): 4.2 h on 16 vCPUs (Intel Xeon).", "HSE06 DFPT permittivity and Born charges with their ground state (60 atoms, 16 k-points, further k-points of its own for the field's response, spin-polarised): 34 min on 32 vCPUs (Intel Xeon).", "Together these used 252 vCPU-hours."]}}